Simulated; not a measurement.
{"formula": "ZnBeTe2", "space_group": "P-4m2", "property": "Pockels effect", "method": {"name": "r²SCAN perturbation theory for χ⁽²⁾, the Raman tensors and the Born charges, and r²SCAN+rVV10 finite displacements for the vibrations at Γ, in a clamped cell at 0 K and at low optical frequency", "program": "The DFT code, with our own scripts for combining those by Veithen, Gonze and Ghosez's formula", "known_error": "In our tests on ten bulk crystals with gaps over 1.5 eV in r²SCAN, a main entry was typically 16% from the measured one and 0.6 to 1.3 times it, but three or four times off against films of AlN and GaN, and other entries were rougher."}, "notes": ["r is in Voigt's notation, with x, y and z along a, b and c. Symmetry gives the entries that aren't listed, and all change sign in the inverted crystal.", "Each largest value is over all polarisations of the light and directions of the field. The field's sense, which isn't given, is the one that makes r positive, and its parts' signs follow that.", "A field E changes the refractive index n by −n³rE/2.", "The values leave out spin–orbit coupling.", "The remaining notes are on the crystal's structure and ground state.", "The gap in r²SCAN+rVV10 is typically 20 to 30% too narrow, by our tests.", "With spin–orbit coupling a gap in r²SCAN+rVV10 is usually too narrow, so it needn't be nearer the real one than the gap without."], "values": {"largest_r_pm_per_V": 1.79, "largest_n3r_pm_per_V": 35.8, "largest_n3r_over_the_permittivity_along_the_field_pm_per_V": 3.83, "of_the_largest_r": {"light_polarised": "at θ = 51° from z and φ = 0° from x", "field": "at θ = 64° from z and φ = 0° from x", "electrons_part_pm_per_V": 1.95, "ions_part_pm_per_V": -0.16, "clamped_permittivity_along_the_field": 9.35, "vibrations_that_give_most": [{"frequency_cm-1": 76, "part_pm_per_V": 0.45, "kinetic_energy": "75% on Te and 22% on Zn"}, {"frequency_cm-1": 406, "part_pm_per_V": -0.37, "kinetic_energy": "94% on Be"}, {"frequency_cm-1": 187, "part_pm_per_V": -0.13, "kinetic_energy": "58% on Zn and 42% on Te"}]}, "r_pm_per_V": {"r51": 1.64, "r13": 1.33}, "electrons_parts_pm_per_V": {"r51": 1.7, "r13": 1.72}, "ions_parts_pm_per_V": {"r51": -0.06, "r13": -0.39}, "refractive_indices_for_light_polarised": {"across c": 2.707, "along c": 2.723}}, "structure": {"cell": {"a": 4.132, "c": 5.899}, "sites": [["Zn", "1a", 0, 0, 0], ["Be", "1c", 0.5, 0.5, 0.5], ["Te", "2g", 0, 0.5, 0.2703]], "relaxed_in": "r²SCAN+rVV10", "starting_structure": "a calculated one, made by putting other elements into a structure from the Materials Project or the Crystallography Open Database and relaxing it with the learned potential PET-OMat"}, "ground_state": {"method": "r²SCAN+rVV10", "program": "dft", "energy_above_hull_meV_per_atom": 18, "magnetic_order": "none"}, "notes_on_the_results": {"notes": ["The electrons' response keeps r²SCAN's own gap, which is about 2.1 eV on its k-mesh, though a mesh can miss the band edges. The cell is clamped, as above its acoustic resonances, so the part that a piezoelectric strain adds is left out.", "The product n³r is largest for about the same light and field as r.", "The ratio of n³r to the clamped permittivity along the field is largest for about the same light and field as r."]}, "run_times": {"this_property": ["r²SCAN DFPT Raman tensors and χ⁽²⁾ with their ground state (4 atoms, 144 k-points, 700-point k-mesh for the density and further k-points of its own for the field's response): 2.8 min on 16 vCPUs (Intel Xeon).", "r²SCAN+rVV10 finite-difference Γ-point phonons with their ground state (4 atoms, 150 k-points): 27 s on 4 vCPUs (AMD EPYC 9R45).", "r²SCAN DFPT permittivity and Born charges with their ground state (4 atoms, 150 k-points, further k-points of its own for the field's response): 14 s on 4 vCPUs (AMD EPYC 9R45).", "Together these used 47 vCPU-minutes."]}}